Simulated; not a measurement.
{"formula": "Y2RuGe2", "space_group": "C2/m", "property": "magnetic ordering temperature, exchange couplings and magnons", "method": {"name": "r²SCAN linear response, with a classical Monte Carlo", "program": "The DFT code and UppASD 6.0.2"}, "notes": ["The spins are turned slightly, with all the electrons free to relax, and the energy is mapped on E = −Σ J e·e over pairs of unit vectors, so a positive J favours parallel spins.", "The model leaves out anisotropy, which can hold a collinear order against a small gain.", "The Curie–Weiss temperature is much rougher than an ordering temperature, and can have the wrong sign where couplings compete.", "A coupling's neighbours are the number of such pairs that an atom of its first site has, on average.", "An element's sites are numbered as they come in the structure."], "caution": "Some of these results are doubtful; see the notes after them.", "structure": {"cell": {"a": 10.766, "b": 4.279, "c": 10.181, "beta": 118.37}, "sites": [["Y", "4i", 0.0005, 0, 0.1727], ["Y", "4i", 0.1841, 0, 0.6111], ["Ru", "4i", 0.2707, 0, 0.1278], ["Ge", "4i", 0.3532, 0, 0.9353], ["Ge", "4i", 0.4893, 0, 0.6247]], "relaxed_in": "r²SCAN", "starting_structure": "a calculated one from the Materials Project"}, "values": {"curie_temperature_K": null, "mean_field_temperature_K": null, "curie_weiss_temperature_K": 33, "model_keeps_the_order": false, "magnon_bandwidth_meV": null, "mean_spins_with_what_they_induce_μB": {"Y2": 0.18}, "chief_couplings": [{"pair": "Y2–Y2", "distance_Å": 3.51, "neighbours": 1, "J_meV": 1.05}, {"pair": "Y2–Y2", "distance_Å": 3.84, "neighbours": 2, "J_meV": 1.73}, {"pair": "Y2–Y2", "distance_Å": 4.28, "neighbours": 2, "J_meV": 0.85}, {"pair": "Y2–Y2", "distance_Å": 5.53, "neighbours": 2, "J_meV": 0.22}, {"pair": "Y2–Y2", "distance_Å": 5.79, "neighbours": 4, "J_meV": 0.2}, {"pair": "Y2–Y2", "distance_Å": 7.17, "neighbours": 2, "J_meV": 0.2}, {"pair": "Y2–Y2", "distance_Å": 7.66, "neighbours": 2, "J_meV": -0.08}, {"pair": "Y2–Y2", "distance_Å": 8.12, "neighbours": 1, "J_meV": 0.17}]}, "ground_state": {"method": "r²SCAN", "program": "dft", "energy_above_hull_meV_per_atom": 1, "magnetic_order": "ferromagnetic", "kind_of_order_is_decided_in_this_method": false}, "notes_on_the_results": {"notes": ["No d or f shell in it has a moment of over 0.25 μB, so the model takes the atoms with the largest moments for its spins. Such moments needn't act as rigid spins, so its temperatures may be far off.", "In this calculation it is a metal.", "All of one atom's couplings add up to: Y2 +8.46 meV. The model fades them out between 12 and 24 Å, and each sum is of the faded ones, though the chief couplings are given whole.", "Cooled in UppASD, the model ends in a spiral with a period of about 26 Å, 0.12 meV per spin below this order. That gain is 2.7% of the cooled state's energy. In that state the Y2–Y2 pairs at 7.66 Å that are parallel in this order have a mean cosine of −0.68, and the Y2–Y2 pairs at 13.76 Å that are parallel in this order have a mean cosine of +0.03.", "In a classical Monte Carlo (UppASD) the cooled state orders at 21 K, against 34 K in mean field. Since that state isn't the collinear order that was calculated, neither of its temperatures is given as a value. Moments this small change their size as they turn, which the model leaves out, so the temperatures may be wrong by a factor of two or more.", "The response is on a k-mesh of 540 points, with a smearing of 0.1 eV.", "A metal's distant couplings converge slowly. In our test on 142 metals of up to 16 atoms, by the force theorem, a k-mesh 1.5 times as fine, with the couplings faded out by 36 Å, changed the mean-field temperature by a median 1%. It changed those stiffnesses and magnon speeds that we would give as values by a median 3%, and one in ten by over 14%, and it reversed the order's stability against small turns in 9 of the metals.", "The remaining notes are on the crystal's structure and ground state.", "The magnetic order is undecided, since the lowest states are too close to rank with confidence. DFT often gives a metal weak moments that the real one lacks, so this one's may not be real."]}, "run_times": {"this_property": ["r²SCAN single point (10 atoms, 80 k-points, spin-polarised, light settings): 16 s on 4 vCPUs (AMD EPYC).", "r²SCAN single point with exchange couplings (10 atoms, 540 k-points, spin-polarised): 15 min on 16 vCPUs (Intel Xeon).", "UppASD, classical Heisenberg Monte Carlo temperature scan with the model's ground state (2 spins and 561 couplings per cell, supercells of some thousands of spins): 9.8 min on 2 vCPUs (AMD EPYC).", "Together these used 4.3 vCPU-hours."]}}